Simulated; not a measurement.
{"material": "P6₃/mmc MnSb(10-11) on P2₁/m Pt₆Si₅(001)", "family": "joints between two conductors", "design": {"substrate": "Pt6Si5", "film": "MnSb", "fit": 1}, "method": "One abrupt interface between two stoichiometric slabs in vacuum, at 0 K, with the film strained to the substrate. Indices are on the axes of each space group's standard setting. Each crystal was relaxed beforehand in r²SCAN+rVV10 in VASP. The learned potential PET-MAD ranked its faces and endings, and with D3 chose the arrangement, and but for magnetic metals and some other magnets set the film's thinning and inner displacements and each slab's far face, which DFT holds as they are. r²SCAN+rVV10 in our DFT code (PAW, 480 eV, dipole correction) relaxed up to 6 Å on each side of the interface, and the same atoms of each slab alone, for up to three pairs of endings. The values are those of the pair with the highest work of separation less the cost of its two cuts, which is the potential's less what the bare slabs gain in DFT.", "check_against_measurements": {"summary": "The works were compared with published values for 30 pairs. The 6 pairs of solid elements, whose values rest on estimated surface energies, were 0.27 J/m² off (root mean square), but the 24 of a metal on a carbide, nitride or boride, mostly measured as liquid drops and then raised by 28% (the median by which the solid metals' calculated surface energies exceed their liquids' measured surface tensions), were 1.3 J/m² too high on average, and their differences hardly beat predicting none (1.15 against 1.26 J/m²). The work functions of 41 faces, nearly all of elements, were 0.31 eV off, and 0.11 eV too low on average. Works between other compounds, and the distance, are unchecked. About a fifth of the library was added after this comparison: most of its magnets, ordered alloys and semimetals, every crystal of over 24 atoms, and those with Pr, Nd or a noble gas.", "properties": {"work of separation": {"bar": "missed, with an error in a change of 1.18 J/m², against a bar of 0.45 and 1.44 for predicting no change", "least_change_taken_as_resolved": "1.45 J/m²"}, "contact potential": {"bar": "missed, with an error in a change of 0.41 eV, against a bar of 0.30 and 0.82 for predicting no change", "least_change_taken_as_resolved": "0.45 eV"}}}, "warnings": ["r²SCAN often makes a magnetic metal's moments too large, as it may MnSb's.", "Nothing tests how far the two crystals would react in time, or whether this interface could be grown. Other faces, endings or oxygen contents can give very different values."], "substrate": {"formula": "Pt6Si5", "space_group": "P2_1/m", "lattice_lengths_A": [6.174, 3.518, 15.455], "face": "(001)", "cells_in_the_ending": 1, "outer_planes_before_relaxing": "Pt, PtSi at 0.4 Å, Si at 1.7 Å, PtSi at 2.6 Å", "on_the_relaxed_bare_face": "each element's outermost atom lies at a depth of 0.0 Å for Pt and 0.1 Å for Si", "bare_work_function_eV": 5.18}, "film": {"formula": "MnSb", "space_group": "P6_3/mmc", "lattice_lengths_A": [4.125, 4.125, 5.763], "face": "(10-11)", "cells_in_the_ending": 1, "outer_planes_before_relaxing": "Mn, MnSb at 1.4 Å, Sb at 1.8 Å", "on_the_relaxed_bare_face": "each element's outermost atom lies at a depth of 0.0 Å for Mn and 0.8 Å for Sb", "note": "The lattice lengths are the unstrained crystal's, and the bare levels the strained film's.", "bare_work_function_eV": 3.57}, "fit": "3 cells of MnSb(10-11) on 4 of Pt₆Si₅(001), with [01-1-1] along [1-20], in 86.9 Å² and 136 atoms; the film is strained by +3.8% and −0.2% in the plane and −2.0% along its normal", "values": {"work_of_separation_J_per_m2": 2.24, "shortest_distance_across_A": 2.49, "contact_potential_eV": -1.61}, "standard_errors": {}, "definitions": {"work_of_separation_J_per_m2": "The energy to part the interface into two relaxed slabs, with the film still strained.", "shortest_distance_across_A": "The shortest distance between an atom of the substrate and one of the film.", "contact_potential_eV": "The film's work function less the substrate's, on the bare faces that join."}, "search": ["the learned potential PET-MAD, with D3's dispersion, relaxed 48 placings of 6 pairs of endings, and has a work of separation of 3.48 J/m² for this one", "Pt₆Si₅ ends, before relaxing and in one cell of its face, in Pt, PtSi at 0.4 Å, Si at 1.7 Å, PtSi at 2.6 Å", "MnSb ends, before relaxing and in one cell of its face, in Mn, MnSb at 1.4 Å, Sb at 1.8 Å", "the potential has no spin, and was given V in place of Mn", "in the search, magnetic MnSb kept its bulk's structure throughout"], "other_endings": ["in the same DFT with Pt₆Si₅ ending in PtSi, Pt at 0.4 Å, Pt at 2.0 Å, PtSi at 2.3 Å, which ranks 0.20 J/m² behind: contact potential −1.61 eV and work of separation 2.20 J/m², with a bare work function of 5.18 eV for Pt₆Si₅ and Mn–Pt nearest across (its joined cell's furthest atom, of Pt, moved 1.41 Å; less sure, for a rearranged joined cell and the start of a reaction or of mixing)", "in the same DFT with Pt₆Si₅ ending in Si, PtSi at 0.8 Å, Pt₂ at 2.5 Å, which ranks 0.49 J/m² behind: contact potential −1.32 eV and work of separation 1.86 J/m², with a bare work function of 4.89 eV for Pt₆Si₅ and Mn–Si nearest across (its joined cell's furthest atom, of Si, moved 1.38 Å; less sure, for a rearranged joined cell and a rearranged bare slab)"], "bonding": "shortest distance across 2.49 Å (Mn–Si, the film's atom first); contacts within 1.17 times their covalent radii and 0.7 Å of both atoms' shortest: Mn–Si 4.6 per nm² at 2.49–2.68 Å, Mn–Pt 13.8 per nm² at 2.51–3.05 Å, Sb–Pt 5.8 per nm² at 2.66–3.21 Å", "magnetism": ["bulk MnSb is ferromagnetic, with 3.8 µB on Mn and 3.7 µB for each formula unit, which came lowest from 6 collinear starts in VASP's r²SCAN before it was relaxed, by 80 meV for each magnetic atom; longer and non-collinear orders weren't tried, and the real crystal's may differ", "in our DFT code's spheres, which differ from VASP's, its magnetic atoms nearest the interface have 3.7 to 3.9 µB on Mn, against 4.2 µB on Mn at the bare face; inside the slab they have 3.9 µB on Mn", "with spins started as in the bulk, the joined cell has 88.8 µB, and its parts 92.6"], "moments_of_the_structures_atoms_bohr_magnetons": [-0.0, -0.0, -0.0, -0.0, -0.0, -0.0, 0.0, 0.0, 0.0, -0.0, -0.0, -0.0, 0.0, -0.0, -0.0, -0.0, 0.0, 0.01, -0.01, -0.02, -0.02, 0.02, -0.0, -0.0, -0.0, 0.0, -0.0, -0.0, -0.0, 0.0, -0.0, 0.0, 0.0, -0.0, -0.0, -0.0, 0.0, -0.01, -0.0, -0.0, -0.01, 0.02, -0.03, 0.05, 0.0, -0.0, 0.0, 0.0, -0.0, -0.0, 0.0, 0.0, -0.0, -0.0, -0.0, 0.0, 0.0, -0.0, 0.0, -0.0, -0.0, -0.01, -0.01, 0.05, -0.05, -0.01, -0.0, -0.0, -0.0, -0.0, -0.0, 0.0, 0.0, 0.0, -0.0, 0.0, 0.0, 0.0, 0.0, 0.0, 0.0, 0.0, 0.0, -0.0, -0.01, 0.02, -0.02, 0.07, -0.24, 4.03, -0.25, 3.84, -0.19, 3.83, -0.18, 3.9, -0.17, 3.88, -0.17, 3.99, -0.15, 3.69, -0.12, 3.86, -0.23, 4.03, -0.24, 3.84, -0.19, 3.83, -0.18, 3.92, -0.15, 3.9, -0.17, 3.86, -0.15, 3.9, -0.14, 3.81, -0.24, 4.03, -0.24, 3.85, -0.19, 3.83, -0.17, 3.9, -0.16, 3.87, -0.17, 4.02, -0.16, 3.93, -0.09, 3.71], "structure": {"cell_A": [[7.036, 6.174, 0.0], [-7.036, 6.174, 0.0], [0.0, 0.0, 40.32]], "symbols": "Pt Si Pt Si Pt Si Pt Pt Si Si Pt Pt Si Si Pt Pt Si Pt Si Pt Si Pt Pt Si Pt Si Pt Si Pt Pt Si Si Pt Pt Si Si Pt Pt Si Pt Si Pt Si Pt Pt Si Pt Si Pt Si Pt Pt Si Si Pt Pt Si Si Pt Pt Si Pt Si Pt Si Pt Pt Si Pt Si Pt Si Pt Pt Si Si Pt Pt Si Si Pt Pt Si Pt Si Pt Si Pt Sb Mn Sb Mn Sb Mn Sb Mn Sb Mn Sb Mn Sb Mn Sb Mn Sb Mn Sb Mn Sb Mn Sb Mn Sb Mn Sb Mn Sb Mn Sb Mn Sb Mn Sb Mn Sb Mn Sb Mn Sb Mn Sb Mn Sb Mn Sb Mn", "substrate_atoms": 88, "positions_from_the_learned_potential_A": [[-0.88, 10.79, 7.41], [-0.87, 6.96, 7.53], [-2.64, 8.52, 7.57], [4.4, 4.36, 8.94], [6.15, 5.98, 9.87], [-2.64, 7.75, 9.78], [4.4, 4.26, 11.38], [-0.88, 8.16, 11.45], [6.16, 5.73, 12.3], [-2.64, 8.8, 13.16], [4.4, 4.96, 14.12], [-0.88, 7.39, 14.17], [-0.88, 9.72, 15.14], [-2.64, 6.62, 15.99], [4.58, 4.28, 16.86], [-0.87, 8.0, 16.87], [-0.96, 11.07, 18.64], [-2.77, 6.4, 18.5], [-0.7, 7.85, 19.21], [-0.88, 9.88, 20.66], [4.33, 5.11, 20.65], [-2.44, 7.55, 20.91], [2.64, 4.61, 7.41], [-4.39, 6.96, 7.53], [0.88, 2.35, 7.57], [0.88, 4.36, 8.94], [2.64, 5.98, 9.87], [0.88, 1.57, 9.78], [0.88, 4.26, 11.38], [-4.4, 8.16, 11.45], [2.64, 5.73, 12.3], [0.88, 2.62, 13.16], [0.88, 4.96, 14.12], [-4.4, 7.39, 14.17], [2.64, 3.55, 15.14], [-6.16, 6.62, 15.99], [0.61, 4.35, 16.9], [-4.41, 8.18, 16.9], [2.61, 4.18, 18.22], [-6.08, 6.42, 18.47], [-4.5, 7.94, 19.47], [2.33, 3.85, 20.63], [0.49, 5.3, 21.21], [0.53, 1.43, 21.05], [-4.39, 4.61, 7.41], [2.64, 6.96, 7.53], [0.88, 8.52, 7.57], [0.88, 10.53, 8.94], [-4.4, 5.98, 9.87], [0.88, 7.75, 9.78], [0.88, 10.44, 11.38], [2.64, 8.16, 11.45], [-4.4, 5.73, 12.3], [0.88, 8.8, 13.16], [0.88, 11.13, 14.12], [2.64, 7.39, 14.17], [2.64, 9.72, 15.14], [0.88, 6.62, 15.99], [0.61, 10.41, 16.89], [2.59, 8.14, 16.89], [-4.32, 4.46, 17.94], [1.2, 6.23, 18.91], [2.65, 7.95, 19.94], [1.76, 10.13, 19.92], [0.55, 11.52, 21.67], [0.6, 7.69, 21.38], [-0.88, 4.61, 7.41], [-0.87, 0.79, 7.53], [-2.64, 2.35, 7.57], [-2.64, 4.36, 8.94], [-0.88, 5.98, 9.87], [4.4, 7.75, 9.78], [-2.64, 4.26, 11.38], [-0.88, 1.98, 11.45], [-0.88, 5.73, 12.3], [-2.64, 2.62, 13.16], [-2.64, 4.96, 14.12], [-0.88, 1.22, 14.17], [-0.88, 3.55, 15.14], [4.4, 6.62, 15.99], [-2.32, 4.3, 16.84], [-0.91, 1.84, 16.89], [-0.89, 4.79, 18.76], [4.13, 6.45, 18.55], [-1.01, 1.78, 19.25], [-1.21, 3.72, 20.83], [-3.07, 5.25, 20.69], [4.61, 7.47, 21.21], [-6.2, 5.98, 32.91], [-1.09, 10.09, 32.67], [4.03, 5.98, 32.42], [1.45, 10.09, 31.18], [-1.12, 10.09, 29.94], [4.0, 5.98, 29.69], [-4.96, 5.98, 29.44], [6.54, 5.98, 28.2], [3.97, 5.98, 26.96], [-4.99, 5.98, 26.71], [0.12, 10.09, 26.47], [-2.45, 10.09, 25.23], [-5.02, 5.98, 23.98], [0.09, 10.09, 23.74], [5.2, 5.98, 23.49], [-4.4, 3.92, 22.25], [0.83, 3.92, 32.91], [-1.09, 1.86, 32.67], [-3.01, 3.92, 32.42], [1.45, 1.86, 31.18], [-1.12, 1.86, 29.94], [-3.04, 3.92, 29.69], [2.07, 3.92, 29.44], [-0.5, 3.92, 28.2], [-3.07, 3.92, 26.96], [2.04, 3.92, 26.71], [0.12, 1.86, 26.47], [4.58, 8.04, 25.23], [2.01, 3.92, 23.98], [0.09, 1.86, 23.74], [-1.83, 3.92, 23.49], [-4.4, 8.04, 22.25], [0.83, 8.04, 32.91], [-1.09, 5.98, 32.67], [-3.01, 8.04, 32.42], [1.45, 5.98, 31.18], [-1.12, 5.98, 29.94], [-3.04, 8.04, 29.69], [2.07, 8.04, 29.44], [-0.5, 8.04, 28.2], [-3.07, 8.04, 26.96], [2.04, 8.04, 26.71], [0.12, 5.98, 26.47], [-2.45, 5.98, 25.23], [2.01, 8.04, 23.98], [0.09, 5.98, 23.74], [-1.83, 8.04, 23.49], [2.63, 5.98, 22.25]], "relaxed_positions_A": [[-0.88, 10.79, 7.41], [-0.87, 6.96, 7.53], [-2.64, 8.52, 7.57], [4.4, 4.36, 8.94], [6.15, 5.98, 9.87], [-2.64, 7.75, 9.78], [4.4, 4.26, 11.38], [-0.88, 8.16, 11.45], [6.16, 5.73, 12.3], [-2.64, 8.8, 13.16], [4.4, 4.96, 14.12], [-0.88, 7.39, 14.17], [-0.88, 9.72, 15.14], [-2.64, 6.62, 15.99], [4.55, 4.25, 16.87], [-0.85, 8.04, 16.87], [-0.87, 10.94, 18.62], [-2.7, 6.44, 18.43], [-0.78, 8.0, 19.22], [-0.77, 9.9, 20.75], [4.41, 5.14, 20.61], [-2.52, 7.65, 20.85], [2.64, 4.61, 7.41], [-4.39, 6.96, 7.53], [0.88, 2.35, 7.57], [0.88, 4.36, 8.94], [2.64, 5.98, 9.87], [0.88, 1.57, 9.78], [0.88, 4.26, 11.38], [-4.4, 8.16, 11.45], [2.64, 5.73, 12.3], [0.88, 2.62, 13.16], [0.88, 4.96, 14.12], [-4.4, 7.39, 14.17], [2.64, 3.55, 15.14], [-6.16, 6.62, 15.99], [0.69, 4.27, 16.89], [-4.42, 8.16, 16.92], [2.62, 4.28, 18.34], [-6.09, 6.38, 18.51], [-4.5, 7.94, 19.44], [2.52, 3.77, 20.74], [0.7, 5.24, 20.78], [0.62, 1.57, 21.05], [-4.39, 4.61, 7.41], [2.64, 6.96, 7.53], [0.88, 8.52, 7.57], [0.88, 10.53, 8.94], [-4.4, 5.98, 9.87], [0.88, 7.75, 9.78], [0.88, 10.44, 11.38], [2.64, 8.16, 11.45], [-4.4, 5.73, 12.3], [0.88, 8.8, 13.16], [0.88, 11.13, 14.12], [2.64, 7.39, 14.17], [2.64, 9.72, 15.14], [0.88, 6.62, 15.99], [0.68, 10.45, 16.82], [2.63, 8.12, 16.89], [-4.4, 4.19, 18.12], [1.03, 6.42, 18.58], [2.58, 8.04, 19.71], [1.99, 10.36, 20.33], [0.55, 11.7, 21.67], [0.65, 7.52, 21.2], [-0.88, 4.61, 7.41], [-0.87, 0.79, 7.53], [-2.64, 2.35, 7.57], [-2.64, 4.36, 8.94], [-0.88, 5.98, 9.87], [4.4, 7.75, 9.78], [-2.64, 4.26, 11.38], [-0.88, 1.98, 11.45], [-0.88, 5.73, 12.3], [-2.64, 2.62, 13.16], [-2.64, 4.96, 14.12], [-0.88, 1.22, 14.17], [-0.88, 3.55, 15.14], [4.4, 6.62, 15.99], [-2.44, 4.24, 16.85], [-0.89, 1.85, 16.91], [-0.91, 4.75, 18.65], [4.23, 6.4, 18.52], [-0.95, 1.83, 19.27], [-1.16, 3.79, 20.83], [-2.96, 5.34, 20.59], [4.53, 7.48, 21.07], [-6.16, 6.01, 33.06], [-1.04, 10.12, 32.81], [4.07, 6.01, 32.56], [1.5, 10.12, 31.32], [-1.08, 10.12, 30.08], [4.04, 6.01, 29.83], [-4.92, 6.01, 29.58], [6.58, 6.01, 28.34], [4.04, 6.02, 27.05], [-4.93, 5.98, 26.81], [0.16, 10.12, 26.51], [-2.39, 10.08, 25.21], [-4.81, 5.79, 24.1], [0.17, 10.21, 23.63], [5.16, 6.12, 23.57], [-3.68, 3.4, 22.29], [0.88, 3.95, 33.06], [-1.04, 1.89, 32.81], [-2.97, 3.95, 32.56], [1.5, 1.89, 31.32], [-1.08, 1.89, 30.08], [-3.0, 3.95, 29.83], [2.12, 3.95, 29.58], [-0.46, 3.95, 28.34], [-3.0, 3.98, 27.09], [2.14, 3.95, 26.82], [0.26, 1.87, 26.56], [4.74, 8.13, 25.39], [2.09, 3.97, 24.05], [0.22, 1.75, 23.69], [-1.43, 3.93, 23.62], [-4.32, 7.95, 22.6], [0.88, 8.07, 33.06], [-1.04, 6.01, 32.81], [-2.97, 8.07, 32.56], [1.5, 6.01, 31.32], [-1.08, 6.01, 30.08], [-3.0, 8.07, 29.83], [2.12, 8.07, 29.58], [-0.46, 8.07, 28.34], [-3.0, 8.06, 27.05], [2.11, 8.1, 26.85], [0.24, 6.02, 26.58], [-2.27, 6.04, 25.27], [2.13, 8.08, 24.14], [0.25, 6.1, 23.71], [-1.58, 8.12, 23.29], [2.69, 6.07, 22.35]], "largest_force_eV_per_A": 0.058}, "run_times": ["structure search with the learned potential PET-MAD and D3 (136 atoms): 297 s on 16 vCPUs (AMD EPYC).", "r²SCAN+rVV10 relaxation of a slab in our DFT code, 9 runs (48 to 136 atoms): 118 to 3,738 s each on 16 vCPUs (Intel Xeon).", "r²SCAN+rVV10 single point of a slab in our DFT code, 3 runs (136 atoms): 369 to 452 s each on 60 vCPUs (Intel Xeon).", "r²SCAN+rVV10 single point of a slab in our DFT code, 4 runs (48 to 88 atoms): 88 to 214 s each on 16 vCPUs (AMD EPYC, Intel Xeon)."]}